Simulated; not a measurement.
{"formula": "LiCa3RuO6", "space_group": "R-3c", "property": "phonon spectrum", "method": {"name": "harmonic phonons by finite displacements in r²SCAN", "program": "The DFT code for the forces and phonopy 4.13 for the interpolation, with our own scripts for the force constants and sums", "known_error": "In our tests of r²SCAN on magnetic insulators, mostly with a U, the highest optical frequency at Γ, without any longitudinal shift, was typically 1% from the measured one and at worst 35% (17 crystals), and the entropy, which lacks the spins' part, up to 22% too low (4)."}, "notes": ["The force constants are from frozen waves at 4 distinct wavevectors, on a superlattice that is at least 12 Å across.", "The LO–TO splitting is from Born charges and ε∞ found by perturbation theory with PBEsol+U, on the crystal as relaxed in PBEsol+U, with a U of 3.5 eV on Ru, so the longitudinal modes and the highest frequency are less sure than the rest.", "The sums over the modes are given whether or not the crystal survives to each temperature, and leave out anharmonicity, thermal expansion and the spins' part.", "An instability between the calculated wavevectors could be missed, as could a weak one to a uniform strain.", "The Debye temperature is that of a Debye spectrum with the same mean frequency, and can lie far from the usual one, which rests on the sound waves.", "The dispersion's lines are in the reciprocal axes of the conventional cell, and run from Γ up to the wave that doubles the primitive cell. A point with * is interpolated, which is least sure for the lowest branches, and can make a real mode imaginary. At ζ = 0 the longitudinal modes have their shift for that direction.", "Wavevectors q are in the reciprocal axes of the conventional cell.", "The remaining notes are on the crystal's structure and ground state.", "r²SCAN can choose the wrong magnetic order, or give one to a crystal that really has none."], "caution": "The crystal's structure or ground state is in some doubt; see the notes after the results.", "structure": {"cell": {"a": 9.213, "c": 10.705}, "sites": [["Li", "6a", 0, 0, 0.25], ["Ca", "18e", 0.3567, 0, 0.25], ["Ru", "6b", 0, 0, 0], ["O", "36f", 0.0281, 0.1842, 0.3939]], "relaxed_in": "r²SCAN", "starting_structure": "a calculated one from the Materials Project"}, "values": {"has_imaginary_modes": false, "highest_frequency_cm-1": 717, "optical_frequencies_at_gamma_cm-1": [145, 149, 149, 159, 166, 166, 167, 167, 170, 178, 179, 179, 186, 186, 191, 191, 193, 216, 216, 218, 228, 237, 237, 245, 245, 246, 260, 266, 266, 270, 281, 281, 296, 300, 300, 315, 340, 346, 346, 371, 371, 373, 373, 413, 413, 414, 416, 416, 419, 438, 446, 536, 536, 540, 591, 591, 599, 603, 603, 632, 632, 699, 717], "frequencies_at_zone_boundary_cm-1": {"q = (0, 1/2, 1)": [85, 98, 104, 122, 122, 125, 138, 163, 165, 168, 169, 170, 179, 179, 181, 182, 191, 195, 204, 210, 212, 222, 226, 230, 231, 235, 239, 251, 252, 258, 264, 274, 277, 282, 282, 292, 296, 308, 313, 335, 343, 348, 368, 374, 392, 394, 400, 412, 412, 415, 423, 424, 443, 449, 543, 549, 553, 574, 598, 613, 626, 630, 675, 704, 706, 713], "q = (1/2, 0, 1/2)": [94, 94, 105, 105, 137, 137, 142, 142, 167, 167, 172, 172, 175, 175, 189, 189, 194, 194, 199, 199, 212, 212, 217, 217, 233, 233, 246, 246, 247, 247, 271, 271, 277, 277, 296, 296, 311, 311, 329, 329, 344, 344, 374, 374, 398, 398, 402, 402, 417, 417, 424, 424, 444, 444, 548, 548, 572, 572, 594, 594, 617, 617, 686, 686, 708, 708], "q = (0, 0, 3/2)": [100, 100, 125, 125, 125, 125, 161, 161, 165, 165, 165, 165, 184, 184, 184, 184, 194, 194, 201, 201, 201, 201, 234, 234, 237, 237, 237, 237, 251, 251, 251, 251, 282, 282, 308, 308, 320, 320, 320, 320, 358, 358, 364, 364, 364, 364, 416, 416, 416, 416, 417, 417, 436, 436, 552, 552, 552, 552, 635, 635, 661, 661, 661, 661, 711, 711]}, "dispersion_cm-1": {"(ζ, 0, 0)": {"ζ = 0": [0, 0, 0, 145, 149, 149, 159, 166, 166, 167, 167, 170, 178, 179, 179, 186, 189, 191, 191, 193, 216, 216, 219, 228, 237, 245, 245, 246, 259, 260, 266, 270, 278, 281, 296, 300, 300, 310, 315, 340, 346, 364, 371, 373, 373, 381, 413, 414, 416, 416, 419, 438, 441, 446, 536, 540, 560, 591, 591, 599, 603, 632, 632, 699, 700, 717], "ζ = 3/4*": [92, 102, 108, 110, 126, 132, 147, 150, 157, 159, 163, 170, 180, 185, 189, 189, 191, 192, 202, 206, 210, 217, 223, 224, 235, 242, 245, 246, 249, 254, 270, 273, 278, 282, 284, 295, 301, 304, 332, 334, 340, 360, 361, 376, 386, 390, 403, 405, 411, 420, 422, 429, 433, 449, 538, 545, 559, 568, 597, 611, 639, 646, 669, 693, 705, 712], "ζ = 3/2": [85, 98, 104, 122, 122, 125, 138, 163, 165, 168, 169, 170, 179, 179, 181, 182, 191, 195, 204, 210, 212, 222, 226, 230, 231, 235, 239, 251, 252, 258, 264, 274, 277, 282, 282, 292, 296, 308, 313, 335, 343, 348, 368, 374, 392, 394, 400, 412, 412, 415, 423, 424, 443, 449, 543, 549, 553, 574, 598, 613, 626, 630, 675, 704, 706, 713]}, "(ζ, ζ, 0)": {"ζ = 0": [0, 0, 0, 145, 149, 149, 159, 166, 166, 167, 167, 170, 178, 179, 179, 186, 189, 191, 191, 193, 216, 216, 219, 228, 237, 245, 245, 246, 259, 260, 266, 270, 278, 281, 296, 300, 300, 310, 315, 340, 346, 364, 371, 373, 373, 381, 413, 414, 416, 416, 419, 438, 441, 446, 536, 540, 560, 591, 591, 599, 603, 632, 632, 699, 700, 717], "ζ = 1/3*": [76, 87, 113, 127, 128, 134, 148, 151, 164, 168, 170, 172, 176, 178, 181, 190, 191, 192, 200, 202, 212, 212, 218, 228, 232, 244, 245, 249, 252, 255, 264, 276, 277, 279, 293, 297, 298, 306, 312, 337, 347, 352, 365, 373, 385, 396, 399, 412, 415, 418, 419, 433, 442, 447, 539, 553, 554, 576, 595, 600, 620, 638, 665, 702, 703, 715], "ζ = 1/2": [85, 98, 104, 122, 122, 125, 138, 163, 165, 168, 169, 170, 179, 179, 181, 182, 191, 195, 204, 210, 212, 222, 226, 230, 231, 235, 239, 251, 252, 258, 264, 274, 277, 282, 282, 292, 296, 308, 313, 335, 343, 348, 368, 374, 392, 394, 400, 412, 412, 415, 423, 424, 443, 449, 543, 549, 553, 574, 598, 613, 626, 630, 675, 704, 706, 713]}, "(0, 0, ζ)": {"ζ = 0": [0, 0, 0, 145, 149, 149, 159, 166, 166, 167, 167, 170, 178, 179, 179, 186, 186, 191, 191, 193, 216, 216, 220, 228, 237, 237, 245, 245, 246, 262, 266, 266, 270, 281, 281, 300, 300, 315, 340, 346, 346, 371, 371, 373, 373, 379, 413, 413, 414, 416, 416, 419, 446, 451, 536, 536, 591, 591, 599, 603, 603, 632, 632, 683, 699, 717], "ζ = 3/4*": [84, 84, 119, 122, 122, 128, 145, 145, 146, 147, 160, 160, 178, 182, 182, 196, 196, 200, 200, 214, 214, 215, 216, 227, 238, 238, 245, 245, 255, 255, 260, 275, 278, 278, 288, 301, 301, 309, 328, 328, 347, 366, 366, 386, 388, 388, 400, 400, 410, 423, 423, 427, 428, 451, 538, 538, 569, 569, 592, 615, 615, 668, 668, 679, 708, 709], "ζ = 3/2": [100, 100, 125, 125, 125, 125, 161, 161, 165, 165, 165, 165, 184, 184, 184, 184, 194, 194, 201, 201, 201, 201, 234, 234, 237, 237, 237, 237, 251, 251, 251, 251, 282, 282, 308, 308, 320, 320, 320, 320, 358, 358, 364, 364, 364, 364, 416, 416, 416, 416, 417, 417, 436, 436, 552, 552, 552, 552, 635, 635, 661, 661, 661, 661, 711, 711]}}, "density_of_states": {"bin_width_cm-1": 40, "percent_of_modes": [0, 1, 4, 8, 15, 12, 11, 8, 6, 6, 10, 2, 0, 4, 4, 4, 2, 5]}, "mean_frequency_cm-1": 326, "mean_frequency_by_element_cm-1": {"Li": 293, "Ca": 218, "Ru": 270, "O": 394}, "debye_temperature_of_the_mean_frequency_K": 625, "widest_gap_cm-1": 85, "branch_groups": [{"branches": 54, "range_cm-1": [0, 451], "kinetic_energy_percent": {"O": 47, "Ca": 33, "Li": 11}}, {"branches": 12, "range_cm-1": [536, 717], "kinetic_energy_percent": {"O": 90}}], "zero_point_energy_meV_per_atom": 60.6, "vibrational_free_energy_meV_per_atom": {"50 K": 60, "100 K": 59, "200 K": 51, "298 K": 34, "600 K": -55, "1000 K": -229}, "vibrational_entropy_J_per_K_mol_atoms": {"50 K": 0.8, "100 K": 4.2, "200 K": 12.7, "298 K": 20.0, "600 K": 35.3, "1000 K": 47.6}, "isochoric_heat_capacity_J_per_K_mol_atoms": {"50 K": 2.2, "100 K": 8.3, "200 K": 16.3, "298 K": 20.0, "600 K": 23.4, "1000 K": 24.4}, "isochoric_specific_heat_at_298_K_J_per_g_K": 0.677, "mean_on_site_force_constant_N_per_m": {"Li": 40, "Ca": 126, "Ru": 618, "O": 176}, "rms_displacement_along_one_axis_at_298_K_Å": {"Li": 0.141, "Ca": 0.078, "Ru": 0.058, "O": 0.09}, "rms_displacement_along_one_axis_at_0_K_Å": {"Li": 0.097, "Ca": 0.047, "Ru": 0.031, "O": 0.059}, "rms_displacement_by_axis_at_298_K_Å": {"Li": {"c": 0.108, "perpendicular to c": 0.155}, "Ca": {"c": 0.076, "perpendicular to c": 0.079}, "Ru": {"c": 0.058, "perpendicular to c": 0.059}, "O": {"c": 0.088, "perpendicular to c": 0.091}}}, "ground_state": {"method": "r²SCAN", "program": "dft", "energy_above_hull_meV_per_atom": 0, "magnetic_order": "antiferromagnetic"}, "notes_on_the_results": {"notes": ["The optical frequencies at Γ are without the shift of the longitudinal modes, which takes none above the highest.", "The zone's boundary is listed only where a wave doubles the cell. The softest mode there has 70% of its kinetic energy on O and 29% on Ca. O moves furthest.", "The forces are those of its calculated antiferromagnetic order at 0 K.", "The remaining notes are on the crystal's structure and ground state.", "Without a U, the gap in r²SCAN of a compound with moments on an open d shell can be several times too narrow.", "The ground state leaves out spin–orbit coupling, which is strong on Ru, and can change or remove the moments, and with them the order and any gap."]}, "run_times": {"this_property": ["r²SCAN single point, 57 runs (spin-polarised): from 15 s (22 atoms, 128 k-points) to 1.7 min (44 atoms, 64 k-points) on 16 vCPUs (AMD EPYC), summing to 68 min.", "PBEsol+U single point (22 atoms, 54 k-points, spin-polarised): 19 s on 4 vCPUs (AMD EPYC).", "PBEsol+U single point (22 atoms, 175 k-points, spin-polarised): 12 s on 16 vCPUs (AMD EPYC).", "PBEsol+U relaxation (22 atoms, 54 k-points, spin-polarised, 6 steps): 10 s on 16 vCPUs (AMD EPYC).", "PBEsol+U single point with band energies, 2 runs (22 atoms, 175 k-points, spin-polarised): 12 s (bands at 10 k-points) and 16 s (bands at 47 k-points) on 16 vCPUs (AMD EPYC).", "PBEsol+U DFPT permittivity and Born charges with their ground state (22 atoms, 54 k-points, further k-points of its own for the field's response, spin-polarised): 42 s on 16 vCPUs (AMD EPYC).", "phonopy, phonon spectrum and thermal properties from given force constants (22 atoms): 5 s on 4 vCPUs (AMD EPYC).", "phonopy, phonon density of states from given force constants (22 atoms): 3 s on 4 vCPUs (AMD EPYC).", "phonopy, phonon dispersion from given force constants (22 atoms): 2 s on 4 vCPUs (AMD EPYC).", "Together these used 19 vCPU-hours."]}}